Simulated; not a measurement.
{"formula": "Ca4Mg", "space_group": "I4/m", "property": "Bader charges", "method": {"name": "r²SCAN, with Bader's analysis of the density", "program": "our DFT code", "known_error": "In our tests on over 100 crystals, our DFT code's and VASP's mean charges of an element differed by 0.01 e in the median, and by about 0.3 e at most, in perchlorates, where our DFT code's match a calculation with all the electrons."}, "notes": ["A Bader charge is not an oxidation state: in a salt it's usually smaller, and in an alloy it also counts how the atoms share the space.", "Our own script averages the atoms' charges, and gives any maximum of the density on a bond between two like atoms of a non-metal or metalloid to those atoms.", "Electrons between the atoms, as in an electride, count as an atom's unless the density has a maximum there."], "caution": "The crystal's structure or ground state is in some doubt; see the notes after the results.", "values": {"mean_charges_e": {"Ca": 0.84, "Mg": -3.37}, "mean_basin_volumes_Å3": {"Ca": 27.0, "Mg": 85.5}}, "structure": {"cell": {"a": 9.771, "c": 4.052}, "sites": [["Ca", "8h", 0.226, 0.42, 0], ["Mg", "2a", 0, 0, 0]], "relaxed_in": "r²SCAN", "starting_structure": "a calculated one from the Alexandria database"}, "ground_state": {"method": "r²SCAN", "program": "our DFT code", "energy_above_hull_meV_per_atom": 25, "magnetic_order": "none"}, "notes_on_the_results": {"notes": ["The remaining notes are on the crystal's structure and ground state.", "The crystal's relaxation moved far from the starting structure."]}, "run_times": {"this_property": ["Our DFT code, r²SCAN single point with Bader charges (5 atoms, 500 k-points): 12 s on 4 vCPUs (AMD EPYC)."]}}